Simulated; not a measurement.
{"formula": "C10H5BrCl2N2", "space_group": "P2_1", "property": "electric field gradients and quadrupole couplings", "method": {"name": "r²SCAN+rVV10", "program": "dft", "known_error": "In our tests on 74 crystals, 83 quadrupole couplings of various elements lay typically 10% from the measured ones, and within 25% four times in five, though small ones can be far off."}, "notes": ["The gradients are for atoms at rest. Vzz is the tensor's principal value of largest size. A coupling is the size of eQVzz/h, for the isotope's tabulated quadrupole moment Q (Stone, IAEA, INDC(NDS)-0833, 2021). A site's number counts its element's sites in the structure's order.", "Our tests had no ²H, and no ¹⁴N in a molecule. Where water or a CH₃, NH₃ or NH₄ group turns, a measured coupling is an average, and can be far smaller.", "The remaining notes are on the crystal's structure and ground state.", "In a crystal of molecules, the gap in r²SCAN+rVV10 was typically 35 to 45% narrower than by G₀W₀ in our tests."], "caution": "Some of these results are doubtful; see the notes after them.", "structure": {"cell": {"a": 7.316, "b": 7.191, "c": 10.167, "beta": 106.75}, "sites": [["C", "2a", 0.0183, 0.0082, 0.2314], ["C", "2a", 0.0406, 0.6788, 0.2027], ["C", "2a", 0.1226, 0.8436, 0.2636], ["C", "2a", 0.1434, 0.1894, 0.8861], ["C", "2a", 0.1643, 0.5, 0.8585], ["C", "2a", 0.3174, 0.8413, 0.3612], ["C", "2a", 0.3429, 0.3287, 0.5927], ["C", "2a", 0.3472, 0.8476, 0.5032], ["C", "2a", 0.4654, 0.3401, 0.4107], ["C", "2a", 0.4775, 0.83, 0.3134], ["H", "2a", 0.0786, 0.1387, 0.2771], ["H", "2a", 0.1151, 0.5473, 0.2247], ["H", "2a", 0.2516, 0.6241, 0.8838], ["H", "2a", 0.2154, 0.3226, 0.6265], ["H", "2a", 0.4625, 0.8241, 0.2044], ["N", "2a", 0.246, 0.3421, 0.9169], ["N", "2a", 0.3144, 0.3333, 0.4569], ["Br", "2a", 0.1379, 0.8614, 0.5752], ["Cl", "2a", 0.2524, 0.9855, 0.9617], ["Cl", "2a", 0.4217, 0.3365, 0.2341]], "relaxed_in": "r²SCAN+rVV10", "starting_structure": "a measured one from the Crystallography Open Database"}, "values": {"sites": {"C1": {"Vzz_1e21_V_per_m2": 2.8, "asymmetry": 0.19}, "C2": {"Vzz_1e21_V_per_m2": 2.35, "asymmetry": 0.3}, "C3": {"Vzz_1e21_V_per_m2": 2.96, "asymmetry": 0.48}, "C4": {"Vzz_1e21_V_per_m2": -2.9, "asymmetry": 0.39}, "C5": {"Vzz_1e21_V_per_m2": 3.04, "asymmetry": 0.76}, "C6": {"Vzz_1e21_V_per_m2": 2.82, "asymmetry": 0.33}, "C7": {"Vzz_1e21_V_per_m2": 3.0, "asymmetry": 0.83}, "C8": {"Vzz_1e21_V_per_m2": -2.49, "asymmetry": 0.86}, "C9": {"Vzz_1e21_V_per_m2": -2.18, "asymmetry": 0.48}, "C10": {"Vzz_1e21_V_per_m2": 2.78, "asymmetry": 0.26}, "H1": {"Vzz_1e21_V_per_m2": 2.8, "asymmetry": 0.07, "isotope": "2H", "quadrupole_coupling_size_MHz": 0.193, "highest_NQR_line_MHz": 0.148}, "H2": {"Vzz_1e21_V_per_m2": 2.83, "asymmetry": 0.08, "isotope": "2H", "quadrupole_coupling_size_MHz": 0.196, "highest_NQR_line_MHz": 0.151}, "H3": {"Vzz_1e21_V_per_m2": 2.81, "asymmetry": 0.07, "isotope": "2H", "quadrupole_coupling_size_MHz": 0.194, "highest_NQR_line_MHz": 0.149}, "H4": {"Vzz_1e21_V_per_m2": 2.81, "asymmetry": 0.08, "isotope": "2H", "quadrupole_coupling_size_MHz": 0.194, "highest_NQR_line_MHz": 0.149}, "H5": {"Vzz_1e21_V_per_m2": 2.85, "asymmetry": 0.07, "isotope": "2H", "quadrupole_coupling_size_MHz": 0.197, "highest_NQR_line_MHz": 0.151}, "N1": {"Vzz_1e21_V_per_m2": -9.51, "asymmetry": 0.19, "isotope": "14N", "quadrupole_coupling_size_MHz": 4.7, "highest_NQR_line_MHz": 3.75}, "N2": {"Vzz_1e21_V_per_m2": -9.12, "asymmetry": 0.16, "isotope": "14N", "quadrupole_coupling_size_MHz": 4.51, "highest_NQR_line_MHz": 3.56}, "Br": {"Vzz_1e21_V_per_m2": 79.3, "asymmetry": 0.16, "isotope": "79Br", "quadrupole_coupling_size_MHz": 592, "highest_NQR_line_MHz": 297}, "Cl1": {"Vzz_1e21_V_per_m2": 34.3, "asymmetry": 0.14, "Vzz_axis": "towards a neighbouring C", "isotope": "35Cl", "quadrupole_coupling_size_MHz": 67.7, "highest_NQR_line_MHz": 34.0}, "Cl2": {"Vzz_1e21_V_per_m2": 35.4, "asymmetry": 0.2, "Vzz_axis": "towards a neighbouring C", "isotope": "35Cl", "quadrupole_coupling_size_MHz": 69.9, "highest_NQR_line_MHz": 35.2}}}, "ground_state": {"method": "r²SCAN+rVV10", "program": "dft", "energy_above_hull_meV_per_atom": 307, "magnetic_order": "none"}, "notes_on_the_results": {"notes": ["By Löwdin's projections, Cl1's p orbital along the axis of Vzz holds 1.28 electrons, and the two across it 1.93 each on average; Cl2's p orbital along the axis of Vzz holds 1.25 electrons, and the two across it 1.92 each on average. These counts move charge from anions to cations, so they compare only between sites with like neighbours, and to about 0.03 electron. In our tests such counts followed large changes of a gradient, but not always those of about 10%.", "Where the asymmetry is near 1, Vzz's sign and axis say little."]}, "run_times": {"this_property": ["r²SCAN+rVV10 single point with electric field gradients (40 atoms, 72 k-points): 23 s on 16 vCPUs (AMD EPYC).", "r²SCAN+rVV10 single point (40 atoms, 72 k-points): 33 s on 16 vCPUs (AMD EPYC).", "Together these used 15 vCPU-minutes."]}}